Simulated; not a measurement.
{"formula": "MoPd2Pt3", "space_group": "Cmmm", "property": "plasma frequency and Fermi velocity", "method": {"name": "r²SCAN", "program": "The DFT code and BoltzTraP2 26.3.1", "known_error": "In our tests on 28 metals, its plasma frequencies missed the measured ones by 13% in the median and were mostly too high, most of all in the magnets Fe and FeSn, at 1.7 and 2.6 times the measured."}, "notes": ["BoltzTraP2 interpolated the bands from 961 irreducible k-points. The sums over the Fermi surface are at 300 K, without spin–orbit coupling. The plasma frequency is Drude's, unscreened. All electrons are taken to have one mean free path λ, which isn't calculated. Correlations that make electrons heavier are left out."], "structure": {"cell": {"a": 3.918, "b": 11.696, "c": 3.945}, "sites": [["Mo", "2a", 0, 0, 0], ["Pd", "4i", 0, 0.339, 0], ["Pt", "2c", 0.5, 0, 0.5], ["Pt", "4j", 0, 0.1636, 0.5]], "relaxed_in": "r²SCAN", "starting_structure": "a calculated one from the Alexandria database"}, "values": {"plasma_frequency_eV": 4.25, "rms_fermi_velocity_1e5_m_per_s": 3.74, "resistivity_times_mean_free_path_1e-16_ohm_m2": 11.3, "lowest_plasma_frequency_eV": 3.42, "highest_plasma_frequency_eV": 4.62, "resistivity_times_mean_free_path_along_best_axis_1e-16_ohm_m2": 9.79, "resistivity_times_mean_free_path_along_worst_axis_1e-16_ohm_m2": 16.2}, "ground_state": {"method": "r²SCAN", "program": "dft", "energy_above_hull_meV_per_atom": 33, "magnetic_order": "none"}, "notes_on_the_results": {"notes": ["The plasma frequency is 4.62 eV along a, 4.59 along c and 3.42 along b, with a root mean square of 4.25. On their own k-mesh, these sums have 0.74 states per eV and atom at the Fermi level.", "The resistivity times λ is 9.79 × 10⁻¹⁶ Ω m² along c, 9.91 along a and 16.2 along b, with a harmonic mean of 11.3."]}, "run_times": {"this_property": ["r²SCAN single point with band energies, 3 runs (6 atoms, 480 k-points): from 17 s (bands at 149 k-points) to 29 s (bands at 320 k-points) on 4 vCPUs (AMD EPYC), summing to 74 s.", "r²SCAN single point with band energies, 2 runs (6 atoms, 480 k-points): 8 s (bands at 375 k-points) and 10 s (bands at 961 k-points) on 16 vCPUs (AMD EPYC).", "BoltzTraP2, band interpolation and Boltzmann transport, 3 runs (6 atoms, 7 bands): from 6 s (149 irreducible k-points) to 9 s (961 irreducible k-points) on 4 vCPUs (AMD EPYC), summing to 21 s.", "Together these used 11 vCPU-minutes."]}}